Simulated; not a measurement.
{"formula": "LaOF", "space_group": "R-3m", "property": "self-trapping of a carrier as a small polaron", "of": {"carrier": "electron"}, "method": {"name": "r²SCAN supercell at one k-point, searched from several distortions in PBEsol, with the carrier's self-interaction avoided by taking its energy from an orbital of the distorted, neutral cell and its forces from a run with a twentieth of it, and corrected for the cell's size", "program": "VASP 6.6.1, with our DFT code for the permittivities, and pydefect 0.10.1 for the correction", "known_error": "In 34 cases in oxides and halides, of which only three were free holes, it agreed with measurement on whether a carrier traps itself."}, "notes": ["The remaining notes are on the crystal's structure and ground state.", "The gap in r²SCAN is typically 20 to 30% too narrow, by our tests."], "caution": "Some of these results are doubtful; see the notes after them.", "structure": {"cell": {"a": 4.049, "c": 20.224}, "sites": [["La", "6c", 0, 0, 0.2419], ["O", "6c", 0, 0, 0.1228], ["F", "6c", 0, 0, 0.3706]], "relaxed_in": "r²SCAN", "starting_structure": "a calculated one from the Materials Project"}, "values": {"trapping_energy_eV": null}, "ground_state": {"method": "r²SCAN", "program": "our DFT code", "energy_above_hull_meV_per_atom": 0, "magnetic_order": "none"}, "notes_on_the_results": {"notes": ["The supercell has 66 atoms, and its images lie 10.7 Å apart. In that cell, at one mean-value k-point, away from Γ, VASP relaxed two starting distortions with PBEsol, and then with r²SCAN the lowest that stayed localised. In r²SCAN, at that k-point, the undistorted cell's lowest empty orbital is 81% on La and 15% on O, counting only what lies within spheres about the atoms, which would miss much of it if it is s-like. The electron's level is the energy of the lowest empty orbital of the distorted, neutral cell.", "Self-trapping energy: not settled, since the electron is bound by 0.67 eV on La, whose empty 4f levels r²SCAN puts too low, so neither the site nor the energy can be trusted.", "In the lowest state whose relaxation finished in r²SCAN, the electron traps itself and gains 0.67 eV over a free one at the conduction-band bottom, and its level lies 1.69 eV below that edge. But little of this electron lies on any one atom. Beside defects, such electrons came out up to 1 eV deeper than in HSE06, so it may really be free. These numbers, and the structure below, are only for information and may be wrong.", "12% of its orbital is on one La, with 58% in all on five more La, up to 5.5 Å away. The first La's 4 bonds to O, of 2.42 Å, lengthen by between 0.00 and 0.05 Å, and its 4 bonds to F, of 2.59 Å, change by between −0.01 and +0.04 Å.", "These energies already include pydefect's correction for the cell's small size, mostly for the ions' polarisation beyond it. It lowers the electron's energy by 0.43 eV and deepens its level by 0.84 eV, but those parts depend on the supercell. The correction uses a high-frequency permittivity of 3.2 to 3.5 by axis, and a static permittivity of 12.7 to 14.7 by axis."]}, "run_times": {"this_property": ["Our DFT code, r²SCAN single point (6 atoms, 108 k-points): 5 s on 4 vCPUs (AMD EPYC).", "Our DFT code, r²SCAN DFPT Γ-point phonons, permittivity and Born charges with their ground state (6 atoms, 108 k-points, further k-points of its own for the field's response): 23 s on 4 vCPUs (AMD EPYC).", "pydefect, finite-size charge corrections, 3 runs: 3 to 5 s each on 4 vCPUs (AMD EPYC), summing to 12 s."]}}